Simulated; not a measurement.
{"formula": "LiMn3(HPO4)2(PO4)", "space_group": "C2/c", "property": "Bader charges", "method": {"name": "r²SCAN+U (U = 1.7 eV on Mn), with Bader's analysis of the density", "program": "our DFT code", "known_error": "In our tests on over 100 crystals, our DFT code's and VASP's mean charges of an element differed by 0.01 e in the median, and by about 0.3 e at most, in perchlorates, where our DFT code's match a calculation with all the electrons."}, "notes": ["Sites are numbered by element in the order of the structure's list, and are given only where an element's atoms differ by 0.05 e or more.", "A Bader charge is not an oxidation state: in a salt it's usually smaller, and in an alloy it also counts how the atoms share the space.", "Our own script averages the atoms' charges, and gives any maximum of the density on a bond between two like atoms of a non-metal or metalloid to those atoms.", "The remaining notes are on the crystal's structure and ground state.", "In our tests on oxides of divalent Mn or Ni, the gap in r²SCAN with a U was mostly too narrow, by up to 1.8 eV.", "r²SCAN+U can choose the wrong magnetic order, or give one to a crystal that really has none."], "caution": "The crystal's structure or ground state is in some doubt; see the notes after the results.", "structure": {"cell": {"a": 11.902, "b": 12.576, "c": 6.603, "beta": 115.1}, "sites": [["Li", "4e", 0, -0.0259, 0.25], ["Mn", "4e", 0, 0.7067, 0.25], ["Mn", "8f", 0.2027, 0.1595, 0.6146], ["H", "8f", 0.1289, 0.4956, 0.8171], ["P", "4e", 0, 0.3274, 0.25], ["P", "8f", 0.2051, 0.1102, 0.106], ["O", "8f", 0.0367, 0.2585, 0.4614], ["O", "8f", 0.1096, 0.3989, 0.268], ["O", "8f", 0.1363, 0.0048, 0.0862], ["O", "8f", 0.1427, 0.1683, 0.8801], ["O", "8f", 0.1558, 0.4138, 0.8542], ["O", "8f", 0.2092, 0.1796, 0.2966]], "relaxed_in": "r²SCAN+U (U = 1.7 eV on Mn)", "starting_structure": "a calculated one from the Materials Project"}, "values": {"mean_charges_e": {"Li": 0.93, "Mn": 1.61, "H": 0.68, "P": 3.88, "O": -1.56}, "charges_of_unlike_sites_e": {"O1": -1.56, "O2": -1.54, "O3": -1.6, "O4": -1.58, "O5": -1.51, "O6": -1.57}, "mean_basin_volumes_Å3": {"Li": 3.7, "Mn": 10.3, "H": 1.2, "P": 2.8, "O": 14.9}}, "ground_state": {"method": "r²SCAN+U", "program": "our DFT code", "energy_above_hull_meV_per_atom": 8, "magnetic_order": "antiferromagnetic"}, "notes_on_the_results": {"notes": ["The remaining notes are on the crystal's structure and ground state.", "In rougher runs, whose k-points may differ, another magnetic order lies only 2.6 meV per Mn above the one that is given, and has a gap in r²SCAN+U that is about 0.3 eV narrower."]}, "run_times": {"this_property": ["Our DFT code, r²SCAN+U single point with Bader charges (84 atoms, 48 k-points, spin-polarised): 11 min on 16 vCPUs (Intel Xeon)."]}}